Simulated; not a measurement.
{"series": "A molecule breaks one of a surface atom's bonds (the etchant: H₂O; the surface: Si₀.₅Ge₀.₅(100)-(2×1), with one H on each dimer atom; the site: 2; the bond: to *Si (a back bond); the atom's end groups: (OH); the atom's bonds to the solid: 3)", "what_changes": "the proton's relay", "about": "These values are gathered from the members' own records, and the series may have further members that aren't given here. A pair of members is compared in the methods that have both. The methods disagree on it if two put it in opposite orders, each by more than any stated margin, and it's otherwise too close to tell if one is within that margin. Signs are counted likewise. A percentage is null where the mean size is within the margin. Agreement between methods doesn't show that they're right.", "quantities": [{"quantity": "the barrier from the lowest earlier minimum on the surface to the saddle, in eV", "methods_and_checks": ["Plane-wave PAW DFT on slabs in VASP 6.6.1, with no zero-point terms. A learned potential proposed the structures, r²SCAN+rVV10 converged them, and any other method is a single point on those. Where 17 saddles from the same search were set against experiments, mostly for small molecules on silicon and metals, r²SCAN+rVV10's energy from the gas was off by 0.38 eV on average (70% of their mean size), and too low in 16. Against seven measured activation energies of eliminations from silanes, halodisilanes and germanes in the gas, r²SCAN+rVV10 with zero-point terms was off by 0.18 eV on average (8%), and missed our mark on the changes between like reactions (0.28 eV off, or about 100% of their mean size). On those molecules ωB97M-V (7%) and CCSD(T) (5%) met our marks. The highest step of one atom's removal didn't predict the measured activation energies of eight whole etches of Si and SiO₂, and missed our mark. Three of those, all by halogens or their atoms, had a stage for which no path to a stable product was found, and the other five were off by 0.8 eV on average (about 80%). These checks, and any counts of repeated searches, are from calculations in our DFT code, another code. The quickest 26 of 28 steps that were searched afresh in both codes had the same sort of outcome, though in one a search found only a part of the path. Their r²SCAN+rVV10 barriers and other energies differed by a mean 0.018 eV (under 2%), and by at most 0.05 eV but for two reaction energies (0.13 and 0.28 eV), whose searches probably found different products. The other 2 weren't compared. RPBE has no dispersion term, so can put a state that dispersion binds, as it does a large adsorbed molecule, far too high. The methods' agreement is therefore also counted without it. A value “on a cluster” is a hybrid's on the slab, corrected to the named method on a cluster that is cut from it, and so isn't independent of that hybrid's."], "members": [{"member": "H₂O", "note": "Its own record lists a doubt.", "r²SCAN+rVV10": 1.54, "HSE06-D3(BJ)": 1.62, "rev-vdW-DF2": 1.47, "RPBE": 1.74, "ωB97M-V on a cluster": 1.68}, {"member": "none", "note": "Its own record lists a doubt.", "r²SCAN+rVV10": 1.58, "HSE06-D3(BJ)": 1.61, "rev-vdW-DF2": 1.54, "RPBE": 1.7, "ωB97M-V on a cluster": 1.62}], "agreement": {"margin": 0.03, "all methods but RPBE and ωB97M-V on a cluster": {"on_each_member's_sign": {"agree": 2, "disagree": 0}, "on_each_pair's_order": {"agree": 0, "disagree": 0, "too_close_to_tell": 1}}, "all methods": {"on_each_member's_sign": {"agree": 2, "disagree": 0}, "on_each_pair's_order": {"agree": 0, "disagree": 1}}, "HSE06-D3(BJ) against r²SCAN+rVV10": {"on_each_member's_sign": {"agree": 2, "disagree": 0}, "on_each_pair's_order": {"agree": 0, "disagree": 0, "too_close_to_tell": 1}, "mean_difference": 0.055, "mean_absolute_difference_as_percent_of_the_mean_size": 3.5, "mean_absolute_difference_in_changes_between_members_as_percent_of_their_mean_size": 125.0}, "rev-vdW-DF2 against r²SCAN+rVV10": {"on_each_member's_sign": {"agree": 2, "disagree": 0}, "on_each_pair's_order": {"agree": 1, "disagree": 0}, "mean_difference": -0.055, "mean_absolute_difference_as_percent_of_the_mean_size": 3.5, "mean_absolute_difference_in_changes_between_members_as_percent_of_their_mean_size": 75.0}, "RPBE against r²SCAN+rVV10": {"on_each_member's_sign": {"agree": 2, "disagree": 0}, "on_each_pair's_order": {"agree": 0, "disagree": 1}, "mean_difference": 0.16, "mean_absolute_difference_as_percent_of_the_mean_size": 10.3, "mean_absolute_difference_in_changes_between_members_as_percent_of_their_mean_size": 200.0}, "ωB97M-V on a cluster against r²SCAN+rVV10": {"on_each_member's_sign": {"agree": 2, "disagree": 0}, "on_each_pair's_order": {"agree": 0, "disagree": 1}, "mean_difference": 0.09, "mean_absolute_difference_as_percent_of_the_mean_size": 5.8, "mean_absolute_difference_in_changes_between_members_as_percent_of_their_mean_size": 250.0}}}, {"quantity": "the largest rise on the whole way from the reactants to the products, any desorption included, in eV", "methods_and_checks": ["Plane-wave PAW DFT on slabs in VASP 6.6.1, with no zero-point terms. A learned potential proposed the structures, r²SCAN+rVV10 converged them, and any other method is a single point on those. Where 17 saddles from the same search were set against experiments, mostly for small molecules on silicon and metals, r²SCAN+rVV10's energy from the gas was off by 0.38 eV on average (70% of their mean size), and too low in 16. Against seven measured activation energies of eliminations from silanes, halodisilanes and germanes in the gas, r²SCAN+rVV10 with zero-point terms was off by 0.18 eV on average (8%), and missed our mark on the changes between like reactions (0.28 eV off, or about 100% of their mean size). On those molecules ωB97M-V (7%) and CCSD(T) (5%) met our marks. The highest step of one atom's removal didn't predict the measured activation energies of eight whole etches of Si and SiO₂, and missed our mark. Three of those, all by halogens or their atoms, had a stage for which no path to a stable product was found, and the other five were off by 0.8 eV on average (about 80%). These checks, and any counts of repeated searches, are from calculations in our DFT code, another code. The quickest 26 of 28 steps that were searched afresh in both codes had the same sort of outcome, though in one a search found only a part of the path. Their r²SCAN+rVV10 barriers and other energies differed by a mean 0.018 eV (under 2%), and by at most 0.05 eV but for two reaction energies (0.13 and 0.28 eV), whose searches probably found different products. The other 2 weren't compared. RPBE has no dispersion term, so can put a state that dispersion binds, as it does a large adsorbed molecule, far too high. The methods' agreement is therefore also counted without it. A value “on a cluster” is a hybrid's on the slab, corrected to the named method on a cluster that is cut from it, and so isn't independent of that hybrid's."], "members": [{"member": "H₂O", "note": "Its own record lists a doubt.", "r²SCAN+rVV10": 1.54, "HSE06-D3(BJ)": 1.62, "rev-vdW-DF2": 1.47, "RPBE": 1.74, "ωB97M-V on a cluster": 1.68}, {"member": "none", "note": "Its own record lists a doubt.", "r²SCAN+rVV10": 1.58, "HSE06-D3(BJ)": 1.61, "rev-vdW-DF2": 1.54, "RPBE": 1.7, "ωB97M-V on a cluster": 1.62}], "agreement": {"margin": 0.03, "all methods but RPBE and ωB97M-V on a cluster": {"on_each_member's_sign": {"agree": 2, "disagree": 0}, "on_each_pair's_order": {"agree": 0, "disagree": 0, "too_close_to_tell": 1}}, "all methods": {"on_each_member's_sign": {"agree": 2, "disagree": 0}, "on_each_pair's_order": {"agree": 0, "disagree": 1}}, "HSE06-D3(BJ) against r²SCAN+rVV10": {"on_each_member's_sign": {"agree": 2, "disagree": 0}, "on_each_pair's_order": {"agree": 0, "disagree": 0, "too_close_to_tell": 1}, "mean_difference": 0.055, "mean_absolute_difference_as_percent_of_the_mean_size": 3.5, "mean_absolute_difference_in_changes_between_members_as_percent_of_their_mean_size": 125.0}, "rev-vdW-DF2 against r²SCAN+rVV10": {"on_each_member's_sign": {"agree": 2, "disagree": 0}, "on_each_pair's_order": {"agree": 1, "disagree": 0}, "mean_difference": -0.055, "mean_absolute_difference_as_percent_of_the_mean_size": 3.5, "mean_absolute_difference_in_changes_between_members_as_percent_of_their_mean_size": 75.0}, "RPBE against r²SCAN+rVV10": {"on_each_member's_sign": {"agree": 2, "disagree": 0}, "on_each_pair's_order": {"agree": 0, "disagree": 1}, "mean_difference": 0.16, "mean_absolute_difference_as_percent_of_the_mean_size": 10.3, "mean_absolute_difference_in_changes_between_members_as_percent_of_their_mean_size": 200.0}, "ωB97M-V on a cluster against r²SCAN+rVV10": {"on_each_member's_sign": {"agree": 2, "disagree": 0}, "on_each_pair's_order": {"agree": 0, "disagree": 1}, "mean_difference": 0.09, "mean_absolute_difference_as_percent_of_the_mean_size": 5.8, "mean_absolute_difference_in_changes_between_members_as_percent_of_their_mean_size": 250.0}}}, {"quantity": "the saddle's energy from the gas, in eV", "methods_and_checks": ["Plane-wave PAW DFT on slabs in VASP 6.6.1, with no zero-point terms. A learned potential proposed the structures, r²SCAN+rVV10 converged them, and any other method is a single point on those. Where 17 saddles from the same search were set against experiments, mostly for small molecules on silicon and metals, r²SCAN+rVV10's energy from the gas was off by 0.38 eV on average (70% of their mean size), and too low in 16. Against seven measured activation energies of eliminations from silanes, halodisilanes and germanes in the gas, r²SCAN+rVV10 with zero-point terms was off by 0.18 eV on average (8%), and missed our mark on the changes between like reactions (0.28 eV off, or about 100% of their mean size). On those molecules ωB97M-V (7%) and CCSD(T) (5%) met our marks. The highest step of one atom's removal didn't predict the measured activation energies of eight whole etches of Si and SiO₂, and missed our mark. Three of those, all by halogens or their atoms, had a stage for which no path to a stable product was found, and the other five were off by 0.8 eV on average (about 80%). These checks, and any counts of repeated searches, are from calculations in our DFT code, another code. The quickest 26 of 28 steps that were searched afresh in both codes had the same sort of outcome, though in one a search found only a part of the path. Their r²SCAN+rVV10 barriers and other energies differed by a mean 0.018 eV (under 2%), and by at most 0.05 eV but for two reaction energies (0.13 and 0.28 eV), whose searches probably found different products. The other 2 weren't compared. RPBE has no dispersion term, so can put a state that dispersion binds, as it does a large adsorbed molecule, far too high. The methods' agreement is therefore also counted without it. A value “on a cluster” is a hybrid's on the slab, corrected to the named method on a cluster that is cut from it, and so isn't independent of that hybrid's."], "members": [{"member": "H₂O", "note": "Its own record lists a doubt.", "r²SCAN+rVV10": 0.54, "HSE06-D3(BJ)": 0.72, "rev-vdW-DF2": 0.57, "RPBE": 1.54, "ωB97M-V on a cluster": 0.8}, {"member": "none", "note": "Its own record lists a doubt.", "r²SCAN+rVV10": 1.06, "HSE06-D3(BJ)": 1.12, "rev-vdW-DF2": 1.05, "RPBE": 1.54, "ωB97M-V on a cluster": 1.16}], "agreement": {"margin": 0.03, "all methods but RPBE and ωB97M-V on a cluster": {"on_each_member's_sign": {"agree": 2, "disagree": 0}, "on_each_pair's_order": {"agree": 1, "disagree": 0}}, "all methods": {"on_each_member's_sign": {"agree": 2, "disagree": 0}, "on_each_pair's_order": {"agree": 0, "disagree": 0, "too_close_to_tell": 1}}, "HSE06-D3(BJ) against r²SCAN+rVV10": {"on_each_member's_sign": {"agree": 2, "disagree": 0}, "on_each_pair's_order": {"agree": 1, "disagree": 0}, "mean_difference": 0.12, "mean_absolute_difference_as_percent_of_the_mean_size": 15.0, "mean_absolute_difference_in_changes_between_members_as_percent_of_their_mean_size": 23.1}, "rev-vdW-DF2 against r²SCAN+rVV10": {"on_each_member's_sign": {"agree": 2, "disagree": 0}, "on_each_pair's_order": {"agree": 1, "disagree": 0}, "mean_difference": 0.01, "mean_absolute_difference_as_percent_of_the_mean_size": 2.5, "mean_absolute_difference_in_changes_between_members_as_percent_of_their_mean_size": 7.7}, "RPBE against r²SCAN+rVV10": {"on_each_member's_sign": {"agree": 2, "disagree": 0}, "on_each_pair's_order": {"agree": 0, "disagree": 0, "too_close_to_tell": 1}, "mean_difference": 0.74, "mean_absolute_difference_as_percent_of_the_mean_size": 92.5, "mean_absolute_difference_in_changes_between_members_as_percent_of_their_mean_size": 100.0}, "ωB97M-V on a cluster against r²SCAN+rVV10": {"on_each_member's_sign": {"agree": 2, "disagree": 0}, "on_each_pair's_order": {"agree": 1, "disagree": 0}, "mean_difference": 0.18, "mean_absolute_difference_as_percent_of_the_mean_size": 22.5, "mean_absolute_difference_in_changes_between_members_as_percent_of_their_mean_size": 30.8}}}, {"quantity": "the adsorption energy, in eV", "methods_and_checks": ["Plane-wave PAW DFT on slabs in VASP 6.6.1, with no zero-point terms. A learned potential proposed the structures, r²SCAN+rVV10 converged them, and any other method is a single point on those. Where 17 saddles from the same search were set against experiments, mostly for small molecules on silicon and metals, r²SCAN+rVV10's energy from the gas was off by 0.38 eV on average (70% of their mean size), and too low in 16. Against seven measured activation energies of eliminations from silanes, halodisilanes and germanes in the gas, r²SCAN+rVV10 with zero-point terms was off by 0.18 eV on average (8%), and missed our mark on the changes between like reactions (0.28 eV off, or about 100% of their mean size). On those molecules ωB97M-V (7%) and CCSD(T) (5%) met our marks. The highest step of one atom's removal didn't predict the measured activation energies of eight whole etches of Si and SiO₂, and missed our mark. Three of those, all by halogens or their atoms, had a stage for which no path to a stable product was found, and the other five were off by 0.8 eV on average (about 80%). These checks, and any counts of repeated searches, are from calculations in our DFT code, another code. The quickest 26 of 28 steps that were searched afresh in both codes had the same sort of outcome, though in one a search found only a part of the path. Their r²SCAN+rVV10 barriers and other energies differed by a mean 0.018 eV (under 2%), and by at most 0.05 eV but for two reaction energies (0.13 and 0.28 eV), whose searches probably found different products. The other 2 weren't compared. RPBE has no dispersion term, so can put a state that dispersion binds, as it does a large adsorbed molecule, far too high. The methods' agreement is therefore also counted without it. A value “on a cluster” is a hybrid's on the slab, corrected to the named method on a cluster that is cut from it, and so isn't independent of that hybrid's."], "members": [{"member": "H₂O", "note": "Its own record lists a doubt.", "r²SCAN+rVV10": -1.0, "HSE06-D3(BJ)": -0.9, "rev-vdW-DF2": -0.9, "RPBE": -0.21, "ωB97M-V on a cluster": -0.88}, {"member": "none", "note": "Its own record lists a doubt.", "r²SCAN+rVV10": -0.53, "HSE06-D3(BJ)": -0.49, "rev-vdW-DF2": -0.49, "RPBE": -0.16, "ωB97M-V on a cluster": -0.47}], "agreement": {"margin": 0.03, "all methods but RPBE and ωB97M-V on a cluster": {"on_each_member's_sign": {"agree": 2, "disagree": 0}, "on_each_pair's_order": {"agree": 1, "disagree": 0}}, "all methods": {"on_each_member's_sign": {"agree": 2, "disagree": 0}, "on_each_pair's_order": {"agree": 1, "disagree": 0}}, "HSE06-D3(BJ) against r²SCAN+rVV10": {"on_each_member's_sign": {"agree": 2, "disagree": 0}, "on_each_pair's_order": {"agree": 1, "disagree": 0}, "mean_difference": 0.07, "mean_absolute_difference_as_percent_of_the_mean_size": 9.2, "mean_absolute_difference_in_changes_between_members_as_percent_of_their_mean_size": 12.8}, "rev-vdW-DF2 against r²SCAN+rVV10": {"on_each_member's_sign": {"agree": 2, "disagree": 0}, "on_each_pair's_order": {"agree": 1, "disagree": 0}, "mean_difference": 0.07, "mean_absolute_difference_as_percent_of_the_mean_size": 9.2, "mean_absolute_difference_in_changes_between_members_as_percent_of_their_mean_size": 12.8}, "RPBE against r²SCAN+rVV10": {"on_each_member's_sign": {"agree": 2, "disagree": 0}, "on_each_pair's_order": {"agree": 1, "disagree": 0}, "mean_difference": 0.58, "mean_absolute_difference_as_percent_of_the_mean_size": 75.8, "mean_absolute_difference_in_changes_between_members_as_percent_of_their_mean_size": 89.4}, "ωB97M-V on a cluster against r²SCAN+rVV10": {"on_each_member's_sign": {"agree": 2, "disagree": 0}, "on_each_pair's_order": {"agree": 1, "disagree": 0}, "mean_difference": 0.09, "mean_absolute_difference_as_percent_of_the_mean_size": 11.8, "mean_absolute_difference_in_changes_between_members_as_percent_of_their_mean_size": 12.8}}}, {"quantity": "the reaction energy, in eV", "methods_and_checks": ["Plane-wave PAW DFT on slabs in VASP 6.6.1, with no zero-point terms. A learned potential proposed the structures, r²SCAN+rVV10 converged them, and any other method is a single point on those. Where 17 saddles from the same search were set against experiments, mostly for small molecules on silicon and metals, r²SCAN+rVV10's energy from the gas was off by 0.38 eV on average (70% of their mean size), and too low in 16. Against seven measured activation energies of eliminations from silanes, halodisilanes and germanes in the gas, r²SCAN+rVV10 with zero-point terms was off by 0.18 eV on average (8%), and missed our mark on the changes between like reactions (0.28 eV off, or about 100% of their mean size). On those molecules ωB97M-V (7%) and CCSD(T) (5%) met our marks. The highest step of one atom's removal didn't predict the measured activation energies of eight whole etches of Si and SiO₂, and missed our mark. Three of those, all by halogens or their atoms, had a stage for which no path to a stable product was found, and the other five were off by 0.8 eV on average (about 80%). These checks, and any counts of repeated searches, are from calculations in our DFT code, another code. The quickest 26 of 28 steps that were searched afresh in both codes had the same sort of outcome, though in one a search found only a part of the path. Their r²SCAN+rVV10 barriers and other energies differed by a mean 0.018 eV (under 2%), and by at most 0.05 eV but for two reaction energies (0.13 and 0.28 eV), whose searches probably found different products. The other 2 weren't compared. RPBE has no dispersion term, so can put a state that dispersion binds, as it does a large adsorbed molecule, far too high. The methods' agreement is therefore also counted without it. A value “on a cluster” is a hybrid's on the slab, corrected to the named method on a cluster that is cut from it, and so isn't independent of that hybrid's. A relay comes back unchanged, so it can't change this energy. Any differences here only show which forms of the surface and the product each case's search found."], "members": [{"member": "H₂O", "note": "Its own record lists a doubt. It's to the lowest product found. The path's own is -0.52 eV in r²SCAN+rVV10.", "r²SCAN+rVV10": -0.58, "HSE06-D3(BJ)": -0.38, "rev-vdW-DF2": -0.48, "RPBE": -0.03}, {"member": "none", "note": "Its own record lists a doubt. It's to the lowest product found. The path's own is -0.52 eV in r²SCAN+rVV10.", "r²SCAN+rVV10": -0.58, "HSE06-D3(BJ)": -0.38, "rev-vdW-DF2": -0.48, "RPBE": -0.03}], "agreement": {"margin": 0.03, "all methods but RPBE": {"on_each_member's_sign": {"agree": 2, "disagree": 0}, "on_each_pair's_order": {"agree": 0, "disagree": 0, "too_close_to_tell": 1}}, "all methods": {"on_each_member's_sign": {"agree": 0, "disagree": 0, "too_close_to_tell": 2}, "on_each_pair's_order": {"agree": 0, "disagree": 0, "too_close_to_tell": 1}}, "HSE06-D3(BJ) against r²SCAN+rVV10": {"on_each_member's_sign": {"agree": 2, "disagree": 0}, "on_each_pair's_order": {"agree": 0, "disagree": 0, "too_close_to_tell": 1}, "mean_difference": 0.2, "mean_absolute_difference_as_percent_of_the_mean_size": 34.5, "mean_absolute_difference_in_changes_between_members_as_percent_of_their_mean_size": null}, "rev-vdW-DF2 against r²SCAN+rVV10": {"on_each_member's_sign": {"agree": 2, "disagree": 0}, "on_each_pair's_order": {"agree": 0, "disagree": 0, "too_close_to_tell": 1}, "mean_difference": 0.1, "mean_absolute_difference_as_percent_of_the_mean_size": 17.2, "mean_absolute_difference_in_changes_between_members_as_percent_of_their_mean_size": null}, "RPBE against r²SCAN+rVV10": {"on_each_member's_sign": {"agree": 0, "disagree": 0, "too_close_to_tell": 2}, "on_each_pair's_order": {"agree": 0, "disagree": 0, "too_close_to_tell": 1}, "mean_difference": 0.55, "mean_absolute_difference_as_percent_of_the_mean_size": 94.8, "mean_absolute_difference_in_changes_between_members_as_percent_of_their_mean_size": null}}}]}